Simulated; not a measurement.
{"stack_from_the_bottom_up": "W(110) | RhAl(110)", "subject": "The electrical resistance and the adhesion of a clean, sharp join of two conductors, as at the floor of a via in a chip's wiring.", "series": ["Sharp joins with W(110) (what changes is the other conductor, and with it the match of the lattices)", "Sharp joins with RhAl(110) (what changes is the other conductor, and with it the match of the lattices)"], "method": {"structure": "Plane-wave PAW r²SCAN in our DFT code, at 0 K, with a smooth cutoff centred on 450 eV and no spin–orbit coupling. The slab has 115 atoms and 77 Å², with vacuum beyond it and a dipole correction. Its crystals share one plane lattice, at which each bulk was relaxed along the normal. Each lead's outer planes keep that bulk's spacing, and the upper ones move as one block. The rest was relaxed with 10 k-points in the plane and 0.2 eV of Gaussian smearing, without spin.", "search": "The learned potentials PET-MAD-XS and PET-MAD proposed forms, in 360 relaxations and short anneals. Those varied each crystal's translation and twin, and the number of each lead's atoms at its face (by whole formula units), which come from or go to its bulk. 2 of 2 independent searches ended within 0.01 J/m² of PET-MAD's lowest. r²SCAN relaxed 4 forms, and the lowest that kept both leads' crystals whole is given, whose start PET-MAD had put 0.01 J/m² over its own. The faces, their terminations and orientation, and the repeat were chosen, and not searched. The interfaces were kept sharp, so mixing and reaction weren't tried.", "resistance": "Landauer transmission at zero bias between two semi-infinite perfect crystals, from plane-wave PAW DFT in our DFT code, in r²SCAN, PBEsol, LAK (the meta-GGA of Lebeda, Aschebrock and Kümmel) and PBEsol+SOC (with spin–orbit coupling), all on one structure. The junction's potential comes from a slab of 230 atoms, with about 15 Å or more of each crystal, k-points that span 38 Å or more, a Gaussian smearing of 0.1 eV and no search for lower electronic states. Each crystal's potential comes from a bulk run of its own. The plane waves fade out smoothly around 450 eV in r²SCAN, 360 eV in PBEsol, 570 eV in LAK and 360 eV in PBEsol+SOC. The conductance per area, G, is averaged over the electrons' energies at 300 K, with the atoms at rest, and is summed over 732 inequivalent k-points in r²SCAN, which the program refined. With G₁ and G₂ the perfect crystals' ballistic conductances, the specific resistance is 1/G − (1/G₁ + 1/G₂)/2, a formula that takes the arriving electrons' directions to be randomised. 1 fΩ m² is 10⁻¹⁵ Ω m².", "adhesion": "The work of adhesion parts two materials. A bare lead is left with a perfect, pure face, for which any atoms come from or go to its bulk. Each half keeps the stack's plane lattice, and was shaken and relaxed by r²SCAN, with no search for reconstructions. The energies are single points with 22 k-points and 0.15 eV of smearing, extrapolated to none, each with a search for lower electronic states, which tries other magnetic orders in r²SCAN only. PBEsol and RPBE use r²SCAN's structures, scaled evenly to their own mean volume of the two leads."}, "checks_and_errors": {"resistance": "This method missed its lab check. On sharp joins of 27 pairs of elemental metals, the main method differed from the resistances measured in cold, mostly sputtered multilayers by a factor of 1.8 on average, with 16 too high, and several off by over threefold. A magnet counted by a quarter of the sum of its two spins' resistances. Without the 4 pairs that mix most in those samples the mean factor was 1.6. Where two pairs' measurements differ by over 75%, it ordered them rightly 83% of the time. Through a layer of h-BN it was many orders of magnitude under the one measurement, whose transferred sheet may not have been in clean contact. We found no usable measurement for a conducting liner, a residue or a compound's join. As a second code, SIESTA with TBtrans repeated 88 of our smaller junctions in PBEsol, on the same structures and by the same formula. Of those, 53 had a liner or residue, and 81 were drawn at random. It gave no result on 2 more. It hadn't finished 2 more. Our DFT code's whole resistance differed from SIESTA's by a median 1.9%, and by at most 17%.", "adhesion": "Works of adhesion missed our lab check, on 12 similar pairs, nearly all with Cu. Clean cells at 0 K differed from the measurements, most of which were made hot, by 99% of their size on average (10 too high).", "our_tests_of_these_stacks": "In 12 stacks, longer leads with refined k-points moved the resistance by under 4%, but by 9% through graphene. In eight, denser k-points moved the work by under 1%. Relaxing 4 Å more of each lead moved the work by up to 3%, and the resistance by up to 4% in six joins and by 5, 9 and 21% through three crystalline films. In 12 joins drawn at random, a search of twice the effort from another seed found a form over 0.01 J/m² lower once, by 0.02 J/m². Another orientation can change both values far more. ", "limits": "A real join is often rough, mixed or contaminated. A small repeat has no widely spaced misfit dislocations, and fixes the crystals' orientation and strain."}, "layers_in_r²SCAN": {"lower W": {"crystal": "bcc", "surface_cells": 11, "principal_strains_in_the_plane_percent": [-0.9, -0.9], "strain_along_the_normal_percent": 0.7}, "upper RhAl": {"crystal": "CsCl type", "surface_cells": 6, "principal_strains_in_the_plane_percent": [0.9, 0.9], "strain_along_the_normal_percent": -0.7, "least_angle_between_its_closest_rows_and_those_of_the_crystal_below_deg": 9}, "atoms_added_to_the_lower_and_the_upper_lead's_perfect_face": [0, 0]}, "resistance": {"by_method": {"r²SCAN": {"specific_resistance_fOhm_m2": 3.97, "conductance_per_fOhm_m2": 0.172, "perfect_crystal's_ballistic_conductance_per_fOhm_m2": {"lower W": 0.822, "upper RhAl": 0.404}, "percent_of_channels_reflected": {"lower W": 79.1, "upper RhAl": 57.4}, "percent_that_must_reflect_for_want_of_a_channel_at_the_same_wavevector_of_this_cell": {"lower W": 51.0, "upper RhAl": 1.0}, "program's_estimate_of_the_k_sum's_error_in_the_conductance_percent": 0.8}, "PBEsol": {"specific_resistance_fOhm_m2": 3.79, "conductance_per_fOhm_m2": 0.18, "perfect_crystal's_ballistic_conductance_per_fOhm_m2": {"lower W": 0.902, "upper RhAl": 0.412}, "percent_of_channels_reflected": {"lower W": 80.0, "upper RhAl": 56.3}, "percent_that_must_reflect_for_want_of_a_channel_at_the_same_wavevector_of_this_cell": {"lower W": 55.0, "upper RhAl": 1.0}, "change_in_the_resistance_on_every_other_k_point_percent": 4.1}, "LAK": {"specific_resistance_fOhm_m2": 4.31, "conductance_per_fOhm_m2": 0.1591, "perfect_crystal's_ballistic_conductance_per_fOhm_m2": {"lower W": 0.717, "upper RhAl": 0.39}, "percent_of_channels_reflected": {"lower W": 77.8, "upper RhAl": 59.2}, "percent_that_must_reflect_for_want_of_a_channel_at_the_same_wavevector_of_this_cell": {"lower W": 47.0, "upper RhAl": 2.0}, "program's_estimate_of_the_k_sum's_error_in_the_conductance_percent": 0.8}, "PBEsol+SOC": {"specific_resistance_fOhm_m2": 4.02, "conductance_per_fOhm_m2": 0.1699, "perfect_crystal's_ballistic_conductance_per_fOhm_m2": {"lower W": 0.766, "upper RhAl": 0.41}, "percent_of_channels_reflected": {"lower W": 77.8, "upper RhAl": 58.6}, "percent_that_must_reflect_for_want_of_a_channel_at_the_same_wavevector_of_this_cell": {"lower W": 48.0, "upper RhAl": 3.0}, "change_in_the_resistance_on_every_other_k_point_percent": 4.8}}, "range_across_methods_as_percent_of_their_mean": 12.9, "what_it_adds_to_a_via_of_10_by_10_nm_in_r²SCAN_ohm": 39.7, "specific_resistance_if_the_join_scattered_every_electron_at_random_from_r²SCAN's_leads_fOhm_m2": 1.85}, "adhesion": {"lower W | upper RhAl": {"work_of_adhesion_J_m2": {"r²SCAN": 3.86, "PBEsol": 4.05, "RPBE": 3.26}, "work_functions_of_the_parted_faces_in_r²SCAN_eV": {"lower half": 4.91, "upper half": 4.9}}}, "other_low_forms": [{"r²SCAN_energy_over_the_given_form_J_m2": 0.005, "r²SCAN_specific_resistance_fOhm_m2": 4.41}], "with_copper_for_comparison": {"Cu(111) | W(110)": {"specific_resistance_fOhm_m2": {"r²SCAN": 3.02, "PBEsol": 2.52, "LAK": 4.1, "PBEsol+SOC": 2.96}, "work_of_adhesion_J_m2": {"r²SCAN": 3.84, "PBEsol": 4.06, "RPBE": 3.1}}}, "bonds_and_charges_in_r²SCAN": {"lower W | upper RhAl": {"spacing_of_the_two_first_layers_A": 2.36, "their_ranges_of_heights_A": [0.08, 0.13], "pairs_of_the_two_materials": {"W-Al": {"shortest_A": 2.6, "within_3.19_A": {"per_nm2": 20.9, "mean_A": 2.87}}, "W-Rh": {"shortest_A": 2.59, "within_3.44_A": {"per_nm2": 26.1, "mean_A": 2.97}}}, "atoms_at_the_interface": {"lower W": {"W": {"atoms": 11, "mean_bader_charge_e": -0.09}}, "upper RhAl": {"Rh": {"atoms": 6, "mean_bader_charge_e": -1.85}, "Al": {"atoms": 6, "mean_bader_charge_e": 1.94}}}}, "the leads' deeper relaxed planes": {"lower W": {"W": {"atoms": 22, "mean_bader_charge_e": 0.02}}, "upper RhAl": {"Rh": {"atoms": 12, "mean_bader_charge_e": -2.1}, "Al": {"atoms": 12, "mean_bader_charge_e": 2.11}}}, "net_bader_charge_e_per_nm2": {"lower W": -0.9, "upper RhAl": 0.9}}, "structure": {"about": "The relaxed slab. Its first 22 atoms and its next 24 are perfect crystal, which the lower and the upper lead continue.", "cell_A": [[5.2071, 0.0, 0.0], [0.0, 14.7278, 0.0], [0.0, 0.0, 33.0]], "atoms_A": [["W", 0.473, 2.678, 8.757], ["W", 0.947, 5.356, 8.757], ["W", 1.42, 8.033, 8.757], ["W", 1.893, 10.711, 8.757], ["W", 2.367, 13.389, 8.757], ["W", 2.84, 1.339, 8.757], ["W", 3.314, 4.017, 8.757], ["W", 3.787, 6.694, 8.757], ["W", 4.26, 9.372, 8.757], ["W", 4.734, 12.05, 8.757], ["W", 0.0, 0.0, 8.757], ["W", 1.893, 3.347, 6.5], ["W", 2.367, 6.025, 6.5], ["W", 2.84, 8.703, 6.5], ["W", 3.314, 11.381, 6.5], ["W", 3.787, 14.058, 6.5], ["W", 4.26, 2.008, 6.5], ["W", 4.734, 4.686, 6.5], ["W", 0.0, 7.364, 6.5], ["W", 0.473, 10.042, 6.5], ["W", 0.947, 12.72, 6.5], ["W", 1.42, 0.669, 6.5], ["Rh", 0.709, 11.381, 24.172], ["Rh", 4.181, 13.835, 24.172], ["Rh", 2.445, 1.562, 24.172], ["Rh", 0.709, 4.017, 24.172], ["Rh", 4.181, 6.471, 24.172], ["Rh", 2.445, 8.926, 24.172], ["Al", 3.313, 11.381, 24.172], ["Al", 1.577, 13.835, 24.172], ["Al", 5.049, 1.562, 24.172], ["Al", 3.313, 4.017, 24.172], ["Al", 1.577, 6.471, 24.172], ["Al", 5.049, 8.926, 24.172], ["Rh", 2.445, 12.608, 26.264], ["Rh", 0.709, 0.335, 26.264], ["Rh", 4.181, 2.789, 26.264], ["Rh", 2.445, 5.244, 26.264], ["Rh", 0.709, 7.699, 26.264], ["Rh", 4.181, 10.153, 26.264], ["Al", 5.049, 12.608, 26.264], ["Al", 3.313, 0.335, 26.264], ["Al", 1.577, 2.789, 26.264], ["Al", 5.049, 5.244, 26.264], ["Al", 3.313, 7.699, 26.264], ["Al", 1.577, 10.153, 26.264], ["W", 1.52, 0.726, 15.493], ["W", 1.992, 3.392, 15.477], ["W", 2.294, 6.091, 15.56], ["W", 2.766, 8.736, 15.548], ["W", 3.314, 11.381, 15.536], ["W", 3.861, 14.026, 15.548], ["W", 4.334, 1.942, 15.56], ["W", 4.637, 4.641, 15.478], ["W", 5.107, 7.308, 15.494], ["W", 0.397, 10.038, 15.489], ["W", 1.023, 12.723, 15.489], ["W", 2.882, 1.331, 13.262], ["W", 3.314, 4.017, 13.271], ["W", 3.746, 6.703, 13.262], ["W", 4.244, 9.375, 13.266], ["W", 4.733, 12.052, 13.275], ["W", 0.038, -0.002, 13.263], ["W", 0.484, 2.67, 13.267], ["W", 0.937, 5.363, 13.267], ["W", 1.383, 8.036, 13.263], ["W", 1.895, 10.709, 13.275], ["W", 2.384, 13.386, 13.265], ["W", 4.266, 2.011, 11.024], ["W", 4.732, 4.689, 11.015], ["W", 5.198, 7.366, 11.015], ["W", 0.466, 10.045, 11.016], ["W", 0.955, 12.716, 11.016], ["W", 1.43, 0.668, 11.015], ["W", 1.896, 3.345, 11.015], ["W", 2.361, 6.023, 11.024], ["W", 2.83, 8.704, 11.014], ["W", 3.314, 11.381, 11.021], ["W", 3.798, 14.057, 11.014], ["Rh", 0.95, 7.767, 17.837], ["Rh", 4.221, 10.047, 17.883], ["Rh", 2.405, 12.714, 17.883], ["Rh", 0.469, 0.266, 17.837], ["Rh", 4.055, 2.896, 17.95], ["Rh", 2.569, 5.138, 17.95], ["Al", 3.485, 7.585, 17.881], ["Al", 1.692, 10.255, 17.824], ["Al", 4.935, 12.506, 17.823], ["Al", 3.141, 0.448, 17.881], ["Al", 1.367, 2.688, 17.899], ["Al", 0.05, 5.346, 17.9], ["Rh", 2.509, 8.933, 20.016], ["Rh", 0.71, 11.381, 19.962], ["Rh", 4.117, 13.829, 20.016], ["Rh", 2.368, 1.556, 20.003], ["Rh", 0.709, 4.016, 20.028], ["Rh", 4.257, 6.478, 20.003], ["Al", 5.127, 8.916, 19.966], ["Al", 3.313, 11.381, 19.936], ["Al", 1.499, 13.846, 19.966], ["Al", 4.973, 1.553, 19.958], ["Al", 3.312, 4.017, 20.073], ["Al", 1.652, 6.48, 19.959], ["Rh", 4.204, 10.165, 22.076], ["Rh", 2.422, 12.596, 22.076], ["Rh", 0.684, 0.334, 22.083], ["Rh", 4.166, 2.774, 22.094], ["Rh", 2.46, 5.26, 22.094], ["Rh", 0.735, 7.699, 22.083], ["Al", 1.592, 10.154, 22.078], ["Al", 5.034, 12.608, 22.078], ["Al", 3.285, 0.321, 22.089], ["Al", 1.56, 2.788, 22.103], ["Al", 5.066, 5.245, 22.103], ["Al", 3.341, 7.712, 22.09]]}, "run_times": ["r²SCAN relaxation of a bulk crystal, in our DFT code (1 atoms): 5 s on 8 vCPUs (AMD EPYC).", "r²SCAN relaxation of a bulk crystal, in our DFT code (2 atoms): 11 s on 16 vCPUs (Intel Xeon).", "r²SCAN relaxation of the bulk crystals on their common plane lattice, in our DFT code (2 atoms): 37 s on 16 vCPUs (AMD EPYC).", "search for the stack's forms with the learned potentials PET-MAD-XS and PET-MAD, 2 runs (115 atoms): 486 to 575 s each on 16 vCPUs (AMD EPYC).", "r²SCAN relaxation of the stack, in our DFT code, 4 runs (115 atoms): 20 to 24 s each on one H200.", "r²SCAN single point, in our DFT code, 4 runs (55 to 115 atoms): 26 to 57 s each on one H200.", "r²SCAN relaxation of one of the parted halves, in our DFT code, 2 runs (55 to 60 atoms): 13 to 17 s each on one H200.", "PBEsol relaxation of a bulk crystal, in our DFT code (1 atoms): 4 s on 8 vCPUs (AMD EPYC).", "PBEsol relaxation of a bulk crystal, in our DFT code (2 atoms): 8 s on 16 vCPUs (AMD EPYC).", "PBEsol single point, in our DFT code, 3 runs (55 to 115 atoms): 13 to 35 s each on one H200.", "RPBE relaxation of a bulk crystal, in our DFT code (1 atoms): 5 s on 8 vCPUs (AMD EPYC).", "RPBE relaxation of a bulk crystal, in our DFT code (2 atoms): 9 s on 16 vCPUs (AMD EPYC).", "RPBE single point, in our DFT code, 3 runs (55 to 115 atoms): 19 to 26 s each on one H200.", "r²SCAN transmission in our DFT code, 3 runs (230 atoms): 112 to 562 s each on one H200.", "PBEsol transmission in our DFT code (230 atoms): 96 s on one H200.", "LAK transmission in our DFT code, 2 runs (230 atoms): 139 to 705 s each on one H200.", "PBEsol+SOC transmission in our DFT code (230 atoms): 512 s on one H200."]}